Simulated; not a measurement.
{"formula": "BaSrCa2Au", "space_group": "P4/mmm", "property": "relaxed structure and formation energy", "method": {"name": "r²SCAN", "program": "dft", "known_error": "On alloys and other crystals with few anions or none in our tests, it missed measured formation enthalpies by 0.05 eV per atom and volumes by 1.5% on average. Its competing phases and elements may have used any of our builds. Put on one zero, their energies agreed within 0.13 meV per atom in nine of ten, but about one magnetic run in fifty ended in another state."}, "notes": ["A learned potential took the relaxation's first steps, and DFT finished it. No distortion of lower symmetry was looked for, except any that an order of spins or orbitals brings, so the crystal may be unstable against one.", "The values with spin–orbit coupling rest on a further run, with no atom moved. All the others leave it out.", "The hull is built from a list of measured and predicted phases of these elements, in the same method. Most of those were relaxed by a learned potential and then loosely by DFT, which in a few left the potential's cell as it was.", "In our tests the cohesive energies of 22 transition metals missed by 0.4 eV per atom on average, and a compound carries its elements' errors in proportion.", "The states at the Fermi level are averaged over about 0.1 eV.", "The formation energy is relative to bcc Ba, fcc Sr (ferromagnetic in r²SCAN, unlike the real metal; the moments lower that metal by about 8 meV per Sr atom), fcc Ca and fcc Au.", "Our list of phases has no other structure of this formula, so none was compared."], "structure": {"cell": {"a": 5.951, "c": 6.295}, "sites": [["Ba", "1a", 0, 0, 0], ["Sr", "1c", 0.5, 0.5, 0], ["Ca", "2e", 0, 0.5, 0.5], ["Au", "1b", 0, 0, 0.5]], "relaxed_in": "r²SCAN", "before_relaxation": {"source": "a calculated one from the Alexandria database", "space_group": "P4/mmm", "cell": {"a": 5.944, "c": 6.347}, "sites": [["Ba", "1a", 0, 0, 0], ["Sr", "1c", 0.5, 0.5, 0], ["Ca", "2e", 0, 0.5, 0.5], ["Au", "1b", 0, 0, 0.5]]}}, "values": {"formation_energy_eV_per_atom": -0.339, "energy_above_hull_meV_per_atom": 59, "cohesive_energy_eV_per_atom": 2.62, "band_gap_eV": 0.0, "states_at_fermi_level_per_eV_per_atom": 0.73, "unenhanced_sommerfeld_coefficient_mJ_per_K2_per_mol_of_atoms": 1.72, "density_g_per_cm3": 3.74, "volume_Å3_per_atom": 44.59, "magnetic_order": "none", "formation_energy_with_spin_orbit_eV_per_atom": -0.343, "band_gap_with_spin_orbit_eV": 0.0, "states_at_fermi_level_with_spin_orbit_per_eV_per_atom": 0.72, "dimensions_of_bonding": 3, "is_polar": false, "nearest_neighbours_Å": {"Ca–Au": 2.98, "Ba–Au": 3.15, "Ba–Sr": 4.21}, "neighbours": {"Ba": "2 Au at 3.15 Å (180° apart) and 4 Sr at 4.21 Å", "Sr": "4 Ba at 4.21 Å and 8 Ca at 4.33 Å [cuboctahedron]", "Ca": "2 Au at 2.98 Å (180° apart), 4 Ca at 4.21 Å, 4 Ba at 4.33 Å and 4 Sr at 4.33 Å", "Au": "4 Ca at 2.98 Å and 2 Ba at 3.15 Å"}, "lowest_mixture_of_other_formulas": [{"formula": "Ca5Au2", "space_group": "C2/c", "share_of_atoms": 0.56, "formation_energy_eV_per_atom": -0.573, "structure_is_from": "the Materials Project"}, {"formula": "Ba13Sr2", "space_group": "P-1", "share_of_atoms": 0.226, "formation_energy_eV_per_atom": -0.022, "structure_is_from": "Alexandria"}, {"formula": "Sr5Au2", "space_group": "C2/c", "share_of_atoms": 0.14, "formation_energy_eV_per_atom": -0.513, "structure_is_by_analogy": true}, {"formula": "BaSr17", "space_group": "C2/m", "share_of_atoms": 0.074, "formation_energy_eV_per_atom": -0.006, "structure_is_by_analogy": true}], "energy_above_that_mixture_meV_per_atom": 59}, "notes_on_the_results": {"notes": ["No moments survive from a start with parallel spins."]}, "run_times": {"relaxation_and_ground_state": ["The learned potential PET-MAD, first guess at the structure, which DFT may not use (5 atoms): 18 s on 4 vCPUs (AMD EPYC).", "r²SCAN single point, 3 runs (5 atoms): from 8 s (150 k-points, light settings) to 17 s (150 k-points, spin-polarised, light settings) on 4 vCPUs (Intel Xeon), summing to 38 s.", "r²SCAN relaxation (5 atoms, 192 k-points, 5 steps): 16 s on 4 vCPUs (Intel Xeon).", "r²SCAN relaxation (5 atoms, 392 k-points, 4 steps): 6 s on 16 vCPUs (AMD EPYC).", "r²SCAN single point with band energies (5 atoms, 200 k-points, bands at 113 k-points): 25 s on 4 vCPUs (Intel Xeon).", "r²SCAN single point with density of states (5 atoms, 5×5×5 k-mesh, 10×10×10 k-mesh for the density of states): 15 s on 4 vCPUs (Intel Xeon).", "r²SCAN+SOC single point with density of states (5 atoms, 5×5×5 k-mesh, 10×10×10 k-mesh for the density of states): 7 s on 16 vCPUs (AMD EPYC).", "Together these used 11 vCPU-minutes."]}}